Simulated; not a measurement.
{"formula": "Na5AuO2(CO3)", "space_group": "Pmm2", "property": "effective masses", "method": {"name": "r²SCAN without spin–orbit coupling or phonons, as the bare bands' conductivity masses, averaged over each edge's carriers at 300 K", "program": "The DFT code and BoltzTraP2 26.3.1", "known_error": "We have no test on bands as narrow as its holes', whose masses depend strongly on the functional, and whose real carriers often hop as small polarons, while in our tests the electrons' masses of 12 semiconductors were 8% off HSE06's."}, "notes": ["A carrier's mass is the harmonic mean over directions.", "The distance to the next band is the least at one k-point, among the states within 0.1 eV of the edge.", "Spin–orbit coupling on its heavy atoms can change the masses markedly.", "Values are capped at 50 mₑ. A heavier mass is only rough, and the interpolation's noise can make it far too light.", "Coordinates of k are in the reciprocal axes of the conventional cell.", "The remaining notes are on the crystal's structure and ground state.", "In our tests on compounds of Rh, Ir, Pd, Pt or Au with oxygen or a halogen, the gap in r²SCAN was typically 30 to 50% narrower than HSE06's, which may itself be too wide.", "With spin–orbit coupling a gap in r²SCAN is usually too narrow, so it needn't be nearer the real one than the gap without."], "caution": "Some of these results are doubtful; see the notes after them.", "structure": {"cell": {"a": 4.425, "b": 8.705, "c": 4.786}, "sites": [["Na", "1a", 0, 0, 0], ["Na", "2g", 0, 0.2649, 0.4588], ["Na", "2h", 0.5, 0.2454, 0.966], ["Au", "1b", 0, 0.5, 0.9571], ["C", "1c", 0.5, 0, 0.5378], ["O", "1c", 0.5, 0, 0.8064], ["O", "2g", 0, 0.2698, 0.9555], ["O", "2h", 0.5, 0.1296, 0.4057]], "relaxed_in": "r²SCAN", "starting_structure": "a calculated one, made by putting other elements into a structure from the Materials Project or the Crystallography Open Database and relaxing it with the learned potential PET-OMat"}, "values": {"electron_mass_mₑ": 0.91, "electron_masses_by_direction_mₑ": {"along c": 0.45, "along a": 1.1, "along b": 8.7}, "electron_density_of_states_mass_mₑ": 1.4, "effective_density_of_conduction_states_at_300_K_per_cm3": 3.9e+19, "conduction_bottom_at": "zone-boundary point k = (0, 0, 0.5)", "distance_to_the_next_conduction_band_eV": 1.58, "hole_mass_mₑ": 13, "hole_masses_by_direction_mₑ": {"along a": 5.1, "along b": 32, "along c": "over 50"}, "hole_density_of_states_mass_mₑ": 13, "effective_density_of_valence_states_at_300_K_per_cm3": 1.2e+21, "valence_top_at": "zone-boundary point k = (0, 0.5, 0.5)", "distance_to_the_next_valence_band_eV": 0.05}, "ground_state": {"method": "r²SCAN", "program": "dft", "energy_above_hull_meV_per_atom": 32, "magnetic_order": "none"}, "notes_on_the_results": {"notes": ["Holes, whose edge lies at the zone-boundary point k = (0, 0.5, 0.5): 5.06 mₑ along a, 32.3 along b and 110 along c, with a harmonic mean of 12.6. Their density-of-states mass, with all bands and valleys, is 13.2 mₑ. At the edge's own wavevector, the next band lies 0.36 eV lower. Among the states within 0.1 eV of the edge, that vertical distance falls to about 0.05 eV.", "With spin–orbit coupling the valence top is at Γ, so the holes' masses may differ from these."]}, "run_times": {"this_property": ["r²SCAN single point with band energies, 2 runs (12 atoms, 48 k-points): 19 s (bands at 44 k-points) and 38 s (bands at 60 k-points) on 4 vCPUs (Intel Xeon).", "r²SCAN single point with band energies, 4 runs (12 atoms, 48 k-points): from 11 s (bands at 202 k-points) to 25 s (bands at 320 k-points) on 16 vCPUs (Intel Xeon), summing to 77 s.", "BoltzTraP2, band interpolation and Boltzmann transport (12 atoms, 3 bands, 488 irreducible k-points): 19 s on 4 vCPUs (AMD EPYC).", "Together these used 26 vCPU-minutes."]}}